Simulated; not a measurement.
{"formula": "Na2PmBiS4", "space_group": "P2/m", "property": "band gap", "method": {"name": "HSE06, without phonons or spin–orbit coupling, but for the values that name the coupling", "program": "Our DFT code (and our DFT code for the ground state's spin–orbit coupling)", "known_error": "In our tests on 56 compounds of Tl, Pb or Bi, HSE06 without spin–orbit coupling missed the measured gap by 0.5 eV on average, and was usually too wide."}, "notes": ["Real 4f levels can lie within the gap, and absorb light below it.", "In our tests on 16 gaps under 4 eV, HSE06 with the coupling was 0.2 eV narrower than measured on average, and it can be 1 eV narrower in an ionic crystal.", "Coordinates of k are in the reciprocal axes of the conventional cell.", "The remaining notes are on the crystal's structure and ground state.", "Pm is calculated as trivalent, with its 4f electrons held in the core, so their moment and levels are left out. Its PAW file is pslibrary's, regenerated with an added f projector that was set by agreement with VASP."], "structure": {"cell": {"a": 7.064, "b": 4.07, "c": 7.078, "beta": 109.37}, "sites": [["Na", "1a", 0, 0, 0], ["Na", "1e", 0.5, 0.5, 0], ["Pm", "1f", 0, 0.5, 0.5], ["Bi", "1g", 0.5, 0, 0.5], ["S", "2m", 0.2448, 0, 0.7348], ["S", "2n", 0.2535, 0.5, 0.2627]], "relaxed_in": "r²SCAN", "starting_structure": "a calculated one from the Alexandria database"}, "values": {"band_gap_eV": 2.64, "gap_type": "indirect", "valence_top_at": "zone-boundary point k = (0, 0.5, 0)", "conduction_bottom_at": "zone-boundary point k = (0.5, 0, 0)", "least_direct_gap_eV": 2.86, "least_direct_gap_at": "zone-boundary point k = (0.5, 0, 0)", "band_gap_with_spin_orbit_eV": 2.15, "least_direct_gap_with_spin_orbit_eV": 2.36}, "ground_state": {"method": "r²SCAN", "program": "Our DFT code, and our DFT code for spin–orbit coupling", "energy_above_hull_meV_per_atom": 0, "band_gap_eV": 2.33, "band_gap_with_spin_orbit_eV": 1.84, "magnetic_order_without_4f_moments": "none"}, "notes_on_the_results": {"notes": ["The gap with spin–orbit coupling is HSE06's, less the 0.49 eV that the coupling takes from the gap in r²SCAN on this structure. That is only an estimate. The least direct gap with it is estimated in the same way. HSE06 itself wasn't run with the coupling, which the build that ran it can't add with 4f electrons in the core.", "The remaining notes are on the crystal's structure and ground state.", "The earlier builds can't add it with PAW files that hold 4f electrons in the core. The two runs' gaps are 1.84 eV with the coupling and 2.34 eV without it, and the gap that is given adds that change to the ground state's own."]}, "run_times": {"this_property": ["Our DFT code, HSE06 single point with band energies (8 atoms, 54 k-points, bands at 8 k-points): 78 s on 16 vCPUs (Intel Xeon)."]}}